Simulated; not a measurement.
{"formula": "K2AgVCl6", "space_group": "I4/m", "property": "relaxed structure and formation energy", "method": {"name": "r²SCAN+U+rVV10 (U = 1 eV on V)", "program": "dft", "known_error": "On oxides and halides with a U in our tests, it missed measured formation enthalpies by 0.03 eV per atom and volumes by 2% on average. Its competing phases and elements may have used any of our builds. Put on one zero, their energies agreed within 0.13 meV per atom in nine of ten, but about one magnetic run in fifty ended in another state."}, "notes": ["A learned potential took the relaxation's first steps, and DFT finished it. No distortion of lower symmetry was looked for, except any that an order of spins or orbitals brings, so the crystal may be unstable against one.", "The hull is built from a list of measured and predicted phases of these elements, in the same method. Most of those were relaxed by a learned potential and then loosely by DFT, which in a few left the potential's cell as it was.", "The energies of the metals with a U, and of O₂, F₂ and Cl₂, each have a shift that is fitted to measured formation enthalpies.", "A label such as Cl1 counts that element's sites, in the structure's order.", "The formation energy is relative to bcc K, fcc Ag, V's fitted energy and Cl₂'s fitted energy.", "Its gap is called direct or indirect in the zone of the magnetic cell, which is twice as large as the crystal's primitive cell and folds its bands.", "In our tests on five chlorides and bromides, the gap in r²SCAN with a U was up to 1.5 eV too narrow.", "r²SCAN+U+rVV10 can choose the wrong magnetic order, or give one to a crystal that really has none."], "caution": "Some of these results are doubtful; see the notes after them.", "values": {"formation_energy_eV_per_atom": -1.647, "energy_above_hull_meV_per_atom": 4, "band_gap_eV": 1.53, "gap_is_direct": false, "least_direct_gap_eV": 1.57, "density_g_per_cm3": 3.04, "volume_Å3_per_atom": 24.56, "magnetic_order": "antiferromagnetic", "kind_of_order_is_decided_in_this_method": true, "net_moment_μB_per_formula_unit": 0.0, "dimensions_of_bonding": 3, "is_polar": false, "nearest_neighbours_Å": {"V–Cl": 2.37, "Ag–Cl": 2.64, "K–Cl": 3.17}, "neighbours": {"K": "8 Cl (4 at 3.17 and 4 at 3.44 Å) [4 more Cl at 4.01 Å]", "Ag": "6 Cl (4 at 2.64 and 2 at 2.75 Å) [AgCl₆ octahedron]", "V": "6 Cl (4 at 2.37 and 2 at 2.45 Å) [VCl₆ octahedron]", "Cl1": "1 V at 2.45 Å, 1 Ag at 2.75 Å (V–Cl–Ag 180°) and 4 K at 3.44 Å", "Cl2": "1 V at 2.37 Å, 1 Ag at 2.64 Å (V–Cl–Ag 151°) and 2 K at 3.17 Å"}, "lowest_mixture_of_other_formulas": [{"formula": "K3VCl6", "space_group": "P2_1/c", "share_of_atoms": 0.667, "formation_energy_eV_per_atom": -1.991, "structure_is_by_analogy": true}, {"formula": "AgCl", "space_group": "Fm-3m", "share_of_atoms": 0.2, "formation_energy_eV_per_atom": -0.617, "structure_is_from": "the Materials Project"}, {"formula": "VCl3", "space_group": "P-1", "share_of_atoms": 0.133, "formation_energy_eV_per_atom": -1.498, "structure_is_from": "the Materials Project"}], "energy_above_that_mixture_meV_per_atom": 4}, "structure": {"cell": {"a": 6.87, "c": 10.406}, "sites": [["K", "4d", 0, 0.5, 0.25], ["Ag", "2a", 0, 0, 0], ["V", "2b", 0, 0, 0.5], ["Cl", "4e", 0, 0, 0.2646], ["Cl", "8h", 0.2012, 0.3279, 0]], "relaxed_in": "r²SCAN+U+rVV10 (U = 1 eV on V)", "before_relaxation": {"source": "a calculated one from the Alexandria database", "space_group": "P-1", "cell": {"a": 7.011, "b": 7.037, "c": 7.197, "alpha": 118.9, "beta": 118.85, "gamma": 90.12}, "sites": [["K", "2i", 0.2502, 0.7449, 0.5], ["Ag", "1a", 0, 0, 0], ["V", "1e", 0.5, 0.5, 0], ["Cl", "2i", 0.2017, 0.3207, 0.9917], ["Cl", "2i", 0.2709, 0.2851, 0.5409], ["Cl", "2i", 0.3321, 0.7998, 0.0143]]}}, "notes_on_the_results": {"notes": ["The crystal's relaxation began in space group P-1 with 10 atoms in the primitive cell, and ended within 0.03 Å of the higher symmetry of space group I4/m.", "Through its 6 Cl, Ag shares corners with 6 V. Through its 6 Cl, V shares corners with 6 Ag. That count leaves out K.", "Another structure of this formula, one from Alexandria in space group P-1, lies 1 meV per atom above the crystal, which counts as a tie, and has nearly the same volume.", "Occupations of the d shells' natural orbitals, out of 1 for each spin, with U = 1 eV on V: V, majority 0.99 × 2, 0.34, 0.24, 0.15 and minority 0.24, 0.21, 0.10, 0.06 × 2.", "The electrons with a U may settle in several states, and this is the lowest that a search found in this cell."]}, "run_times": {"relaxation_and_ground_state": ["The learned potential PET-OMat, first guess at the structure, which DFT may not use (10 atoms): 9 s on 4 vCPUs (Intel Xeon).", "r²SCAN+U+rVV10 single point, 10 runs (spin-polarised): from 5 s (20 atoms, 12 k-points, light settings) to 25 s (20 atoms, 24 k-points, light settings) on 16 vCPUs, summing to 2.4 min.", "r²SCAN+U+rVV10 single point (10 atoms, 48 k-points, light settings): 11 s on 4 vCPUs (Intel Xeon).", "r²SCAN+U+rVV10 search for the lowest filling of the orbitals, 2 runs (spin-polarised, light settings): 4.8 min (10 atoms, 12 k-points) and 7.0 min (20 atoms, 8 k-points) on 4 vCPUs (Intel Xeon).", "r²SCAN+U+rVV10 relaxation, 5 runs (spin-polarised): from 40 s (20 atoms, 24 k-points, 6 steps) to 1.8 min (10 atoms, 48 k-points, 16 steps) on 16 vCPUs (Intel Xeon), summing to 5.2 min.", "r²SCAN+U+rVV10 single point with band energies, 2 runs (20 atoms, 90 k-points, spin-polarised): 43 s (bands at 36 k-points) and 62 s (bands at 90 k-points) on 16 vCPUs (Intel Xeon).", "Together these used 3.3 vCPU-hours."]}}